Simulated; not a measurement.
{"formula": "CsOH", "space_group": "Pnma", "property": "self-trapping of a carrier as a small polaron", "of": {"carrier": "electron"}, "method": {"name": "r²SCAN supercell at one k-point, searched from several distortions in PBEsol, with the carrier's self-interaction avoided by taking its energy from an orbital of the distorted, neutral cell and its forces from a run with a twentieth of it, and corrected for the cell's size", "program": "VASP 6.6.1, with our DFT code for the permittivities, and pydefect 0.10.1 for the correction", "known_error": "In 34 cases in oxides and halides, of which only three were free holes, it agreed with measurement on whether a carrier traps itself."}, "notes": ["A starting distortion around a single atom was calculated for Cs, and for no other element.", "The remaining notes are on the crystal's structure and ground state.", "The gap in r²SCAN is typically 20 to 30% too narrow, by our tests."], "caution": "Some of these results are doubtful; see the notes after them.", "structure": {"cell": {"a": 4.502, "b": 4.332, "c": 11.414}, "sites": [["Cs", "4c", 0.2466, 0.25, 0.1117], ["O", "4c", 0.222, 0.25, 0.844], ["H", "4c", 0.377, 0.25, 0.7849]], "relaxed_in": "r²SCAN", "starting_structure": "a calculated one from the Materials Cloud three-dimensional crystals database, as copied in the data set Massive Atomic Diversity"}, "values": {"trapping_energy_eV": 0.0}, "ground_state": {"method": "r²SCAN", "program": "our DFT code", "energy_above_hull_meV_per_atom": 0, "magnetic_order": "none"}, "notes_on_the_results": {"notes": ["The supercell has 60 atoms, and its images lie 9.8 Å apart. In that cell, at one mean-value k-point, away from Γ, VASP relaxed two starting distortions with PBEsol, in which none bound the electron, and then the likeliest of them with r²SCAN. In r²SCAN, at that k-point, the undistorted cell's lowest empty orbital is 96% on Cs, counting only what lies within spheres about the atoms, which would miss much of it if it is s-like.", "No self-trapped electron was found. Held on a single Cs (one with 7 O neighbours), it costs 0.02 eV more than a free electron at the conduction-band bottom, and is on the verge of spreading out. So the trapping energy is given as 0, though that cost is within this method's error. A large polaron, wider than the cell, isn't ruled out."]}, "run_times": {"this_property": ["Our DFT code, r²SCAN single point (12 atoms, 48 k-points): 8 s on 4 vCPUs (Intel Xeon).", "Our DFT code, r²SCAN DFPT Γ-point phonons, permittivity and Born charges with their ground state (12 atoms, 48 k-points, further k-points of its own for the field's response): 19 s on 16 vCPUs (AMD EPYC).", "pydefect, finite-size charge corrections: 3 s on 4 vCPUs (Intel Xeon)."]}}